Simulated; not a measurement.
{"step": "SiBr2Cl* → SiBr2* + Cl*", "face": "tetragonal WSi₂(112)", "about": "Part of a network of reactions for the thermal atomic layer deposition of WSi2 on itself. The slab was cut from the crystal at rev-vdW-DF2's lattice (a = 3.226, c = 7.858 Å), and is 8.4 Å thick, with its lowest 57% of atoms held and Si outermost. In rev-vdW-DF2 it had the lowest surface energy of 19 endings of 9 low-index faces that aren't polar, each in its smallest cell, at chemical potentials midway between those of the film's equilibria with its two neighbouring solids. In rev-vdW-DF2's tests of this slab with Cl, CO and an adatom, a finer k-mesh than the energies' moved an energy of adsorption by up to 0.005 eV (0.3%), a wider cell (where the site was the same) by 0.04 eV (2.4%), and more held layers by 0.09 eV (5.5%), where the percentages are of those energies' mean size. Its outer atoms shift off their symmetric places, in patterns that lie within 0.02 eV a cell of one another. The film is taken to be this form of the crystal, though it may grow in another, or be amorphous.", "method": "Plane-wave PAW DFT in our DFT code. rev-vdW-DF2 made the structures and vibrations, from starts that learned potentials proposed, and r²SCAN+rVV10, optB88-vdW and RPBE are single points on those structures. optB88-vdW is close kin to rev-vdW-DF2, so their agreement shows little, and RPBE has no dispersion, so it binds large fragments too weakly. A star marks what is adsorbed. Each fragment is alone in its cell on a clean face, where a film that grows is crowded and rough. Energies are electronic, with no zero-point energy unless they say so. The slab is W24Si60, with its lowest 48 atoms held, in a cell of 1.24 nm² by 25 Å, with a dipole correction. Its k-mesh is 2×2 shifted for structures and 3×3 for energies, which are extrapolated from a Gaussian smearing of 0.2 eV. Each energy had a search for lower electronic states. rev-vdW-DF2's also tested for a magnet, and the other methods have spin only where it found one. Wavenumbers are with the slab held still, so by the reduced mass the stretch of a bond to one of its atoms is too low, by up to about half where that atom is much the lighter. Reactants and products are each at their lowest found, and apart, from runs that aren't among those timed here. Atoms count as bonded within 1.22 times the sum of their covalent radii plus 0.1 Å, and hollows of different stacking aren't told apart.", "search": "The learned potential PET-MAD began 18 scans and 40 guesses with the bonds half made, and refined the lowest, which it also tried at 24 other places. Another learned potential climbed from 32 copies of the lowest tops. DFT tried 2 of the lowest paths, and a lower one may exist. Moves between sites and conformers are taken to be faster than the step. One calculator jumped between all these structures, which is the likely cause of any warning on its trajectory's energy.", "known_errors": ["Against 15 barriers of small molecules on Ru, Rh, Ir and NiAl, derived from measurements (three are those of functionals that match molecular beams, one of them RPBE), the mean absolute error was 0.41 eV (46% of the mean size) in rev-vdW-DF2, 0.50 (55%) in r²SCAN+rVV10, 0.35 (39%) in optB88-vdW and 0.16 (18%) in RPBE. On average rev-vdW-DF2 put the 7 from the gas 0.56 eV (77%) too low, the 5 splittings on the surface 0.29 eV (31%) too low and the 3 recombinations 0.28 eV (22%) too high. In rev-vdW-DF2, 29 differences between them of over 0.2 eV (0.87 on average) were 58% off, and 86% had the right sign. So rev-vdW-DF2 missed our pass mark (0.2 eV and 25%, with differences under 50% off and 85% right in sign). RPBE met it. Trends between faces are barely tested. No measured case had a halogen, a precursor or a large ligand, or was on Mo or a silicide.", "A random 162 steps were searched again on PET-MAD alone, about three times as hard and from another seed. In rev-vdW-DF2 its top was over 0.1 eV lower (about 14% of a typical barrier) in 24, and that much higher in 11. Only 10 of the lower ones were converged saddles that lead to the products, and those were at most 0.5 eV lower.", "As a test of the program alone, VASP made r²SCAN+rVV10 single points on the same structures for 1099 steps of smaller fragments without spin. Its barriers differed from our DFT code's by a mean 0.004 eV (0.6% of their mean size), and by at most 0.03."], "outcome": "The top is a saddle that was converged on DFT's forces, with a negative curvature along its mode. DFT relaxations from its two sides gave the structures before and after it. Those could stop at 0.05 eV/Å, so either may be a shelf and no true minimum.", "top_above_the_reactants_eV": {"rev-vdW-DF2": 0.19, "r²SCAN+rVV10": 0.23, "optB88-vdW": 0.32, "RPBE": 0.55, "range": "0.36 eV, 112% of their mean size (0.13 eV without RPBE)"}, "reaction_energy_eV": {"rev-vdW-DF2": -0.45, "r²SCAN+rVV10": -0.52, "optB88-vdW": -0.38, "RPBE": -0.26, "range": "0.26 eV, 65% of their mean size (0.14 eV without RPBE)", "signs": "agree"}, "rates": {"about": "By transition-state theory, at kT/h over the highest in free energy of the top and the two sides, with no tunnelling, diffusion or count of equivalent paths. Where two fragments meet, a constant is per site, and is to be multiplied by both coverages. The adsorbate's atoms vibrate harmonically on a rigid slab, with imaginary modes and those under 50 cm⁻¹ raised to that, which understates the entropy of what is loosely bound.", "°C": [200, 300, 400], "forward": {"rev-vdW-DF2_zero_point_change_to_the_top_eV": -0.02, "rev-vdW-DF2_prefactor_over_the_top_at_300_°C_per_s": "2.1e+12", "log10_rate_constant_per_s": {"rev-vdW-DF2": [10.5, 10.9, 11.1], "r²SCAN+rVV10": [10.0, 10.5, 10.8], "optB88-vdW": [9.1, 9.7, 10.1], "RPBE": [6.7, 7.7, 8.4], "range": [3.8, 3.2, 2.7], "range_without_RPBE": [1.4, 1.2, 1.0]}}, "backward": {"rev-vdW-DF2_zero_point_change_to_the_top_eV": -0.01, "rev-vdW-DF2_prefactor_over_the_top_at_300_°C_per_s": "1.8e+12", "log10_rate_constant_per_s": {"rev-vdW-DF2": [5.5, 6.7, 7.6], "r²SCAN+rVV10": [4.3, 5.7, 6.7], "optB88-vdW": [4.9, 6.2, 7.1], "RPBE": [3.7, 5.2, 6.3], "range": [1.8, 1.5, 1.3], "range_without_RPBE": [1.2, 1.0, 0.9]}}}, "in_rev-vdW-DF2": {"apart": {"SiBr2Cl*": "Si to 1 Si", "SiBr2*": "Si to 1 Si and 1 W", "Cl*": "Cl to 1 Si"}, "along_the_path": {"before": {"eV_against_the_top_on_the_structures_mesh": -0.01, "parting_Cl1–Si2_Å": 2.34, "bonded": "Cl to 1 Si; Si to 2 Si and 1 W; Br to 1 Si"}, "top": {"eV_against_the_top_on_the_structures_mesh": 0.0, "parting_Cl1–Si2_Å": 2.54, "bonded": "Cl to 1 Si; Si to 2 Si and 1 W; Br to 1 Si"}, "after": {"eV_against_the_top_on_the_structures_mesh": -0.21, "parting_Cl1–Si2_Å": 3.44, "bonded": "Cl to 1 Si; Si to 2 Si and 1 W; Br to 1 Si"}}, "at_the_top": {"bonds_to_the_slab_Å": {"Cl1–Si(s)": [2.24], "Si2–W(s)": [2.45], "Si2–Si(s)": [2.77, 2.82], "Br3–Si(s)": [2.85]}, "own_bonds_Å": {"Cl1–Si2": 2.54, "Si2–Br3": 2.34, "Si2–Br4": 2.26}, "bader_charge_e": -0.64, "bader_charges_e": {"Cl1": -0.68, "Si2": 1.22, "Br3": -0.56, "Br4": -0.61}, "work_function_eV": {"clean": 4.63, "with_it": 4.6}, "d_band_centre_of_the_bonded_atoms_when_clean_eV": -0.31, "largest_move_of_a_slab_atom_Å": 0.4, "wavenumbers_cm-1": "6i 38 41 55 92 96 120 141 172 268 347 428", "structure_Å": "Cl1 0.00 0.00 2.20; Si2 0.61 2.30 1.29; Br3 2.40 2.85 2.68; Br4 -1.07 3.20 2.51; Si(s) -0.31 -0.03 -0.02; W(s) 0.97 1.90 -1.10; Si(s) 0.14 4.34 -0.52; Si(s) 3.14 3.25 -0.05"}}, "run_times": ["a search for a fragment's poses with the learned potential PET-MAD (88 atoms): 479 s on 16 vCPUs (AMD EPYC).", "a search for a step's saddles with the learned potential PET-MAD (88 atoms): 901 s on 16 vCPUs (AMD EPYC).", "rev-vdW-DF2 search for a saddle and its ends in our DFT code, with the learned potential PET-MAD choosing the steps, 2 runs (88 atoms): 326 to 792 s each on 16 vCPUs (AMD EPYC, Intel Xeon).", "rev-vdW-DF2 relaxation of a slab in our DFT code (84 atoms): 26 s on 16 vCPUs (AMD EPYC).", "rev-vdW-DF2 single point on a slab in our DFT code, with a search for lower electronic states, 3 runs (84 to 88 atoms): 16 to 701 s each on 16 vCPUs (AMD EPYC, Intel Xeon).", "r²SCAN+rVV10 single point on a slab in our DFT code, with a search for lower electronic states, 2 runs (84 to 88 atoms): 82 to 86 s each on 16 vCPUs (AMD EPYC).", "optB88-vdW single point on a slab in our DFT code, with a search for lower electronic states, 2 runs (84 to 88 atoms): 29 to 38 s each on 16 vCPUs (AMD EPYC).", "RPBE single point on a slab in our DFT code, with a search for lower electronic states, 2 runs (84 to 88 atoms): 19 to 29 s each on 16 vCPUs (AMD EPYC).", "searches for saddles and their ends with a learned potential, and not DFT (88 atoms): 17 s on one shared H100.", "rev-vdW-DF2 force constants of an adsorbate by finite differences in our DFT code (88 atoms): 224 s on 16 vCPUs (AMD EPYC)."]}